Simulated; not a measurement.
{"formula": "La", "space_group": "P6_3/mmc", "property": "the elastic constants, and the bulk, shear and Young's moduli", "method": {"name": "small strains, starting from the crystal as relaxed in PBE", "program": "our DFT code", "run_in": "PBE", "as_run": ["Our DFT code strained the relaxed crystal, in PBE."], "in_general": "The cell is strained slightly along each independent direction, its atoms are relaxed, and the elastic constants are read from the stresses, in the ground state's own method and magnetic order. The moduli are Hill's means for a dense polycrystal at 0 K. They say how a perfect crystal gives at first, and nothing of when it yields or breaks. Our DFT code, VASP or ABINIT gives the forces and stresses, and our own scripts fit the constants to them. Outside our DFT code they also relax the atoms, and they correct VASP's stress for its cutoff."}, "notes": ["Our DFT code strained the relaxed crystal, in PBE."], "structure": {"cell": {"a": 3.767, "c": 12.079}, "sites": [["La", "2a", 0, 0, 0], ["La", "2c", "1/3", "2/3", 0.25]], "relaxed_in": "PBE", "starting_structure": "a measured one from the Crystallography Open Database"}, "values": {"bulk_modulus_in_GPa": 25, "shear_modulus_in_GPa": 16, "Young's_modulus_in_GPa": 39}, "notes_on_the_results": {"notes": ["Elastic constants in GPa (atoms relaxed under strains of about 2%, x along a and y in the plane of a and b): C₁₁ = 47.3, C₁₂ = 17.2, C₁₃ = 10.9, C₃₃ = 52.2, C₄₄ = 14.0.", "A polycrystal, by Hill's mean: bulk modulus 25.0 GPa, shear modulus 15.6 GPa, Young's modulus 38.8 GPa, Poisson's ratio 0.24."]}, "run_times": {"this_calculation": ["Our DFT code, PBE relaxation in a fixed cell for the elastic constants, 4 runs (4 atoms, 2,400 k-points): from 4 s (1 step) to 41 s (3 steps) on 16 vCPUs, summing to 68 s."]}}